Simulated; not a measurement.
{"formula": "LaMgAl", "space_group": "Imma", "property": "orbital make-up of the electronic states", "method": {"name": "r²SCAN, with Löwdin's projections of the states", "program": "our DFT code", "known_error": "In our tests on 61 crystals, our DFT code and VASP agreed within 0.05 eV on a centre and 1 point on a share nine times in ten, but another choice of orbitals often changes a share by 10 to 60% of itself, and typically moves a centre by 0.1 eV, or by 0.3 for an early metal's d and 0.7 for a metal's p."}, "notes": ["Our DFT code projects the states on free atoms' orbitals, made orthogonal by Löwdin's method, and our own script averages over energy, so counts and shares are approximate.", "A shell's centre is the mean energy of the middle 80% of its filled states, over all its element's atoms, and its marks are the means around their 10% and 90% points. Its count includes its share of the bonds, so a formally empty shell has one too.", "Energies are from the Fermi level, and states are counted down to −12 eV, or −17 for La 5d and Al 3p. A shell may have gaps between its marks, so its centre is a mean and needn't be a level. Weight in a distant band can pull a mark far out, and the centre too.", "Densities of states are of both spins, and are converged to about 5%, except beside narrow peaks and in dips. Those at the Fermi level are averaged over about 0.1 eV, so beside a steep edge they take in its tail.", "The rest of the states lies in shells that aren't named, such as most elements' outer s, or in no orbital, as between the atoms. Most metals' empty p shells aren't projected on, so their neighbours' counts and shares take in part of that weight.", "The d shell of La is wide enough to take in part of the neighbours' states, so its weight in the filled states and at the Fermi level can be too high.", "The f shell of La is empty in the free atom, so its count is mixed in from other states, and its weight in the filled states and at the Fermi level depends much on the projection."], "structure": {"cell": {"a": 5.856, "b": 6.102, "c": 8.34}, "sites": [["La", "4e", 0, 0.25, 0.6393], ["Mg", "4c", 0.25, 0.25, 0.25], ["Al", "4a", 0, 0, 0]], "relaxed_in": "r²SCAN", "starting_structure": "a calculated one from the Alexandria database"}, "values": {"filled_shells": {"La 5d": {"electrons_per_atom": 2.5, "centre_eV": -1.54, "lower_mark_eV": -4.4, "upper_mark_eV": -0.3}, "La 4f": {"electrons_per_atom": 0.1, "centre_eV": -0.96, "lower_mark_eV": -2.9, "upper_mark_eV": -0.2}, "Al 3p": {"electrons_per_atom": 2.5, "centre_eV": -1.99, "lower_mark_eV": -4.9, "upper_mark_eV": -0.5}}, "states_at_the_fermi_level_per_eV_per_atom": 0.48, "mean_states_per_eV_per_atom_in_ranges_from_the_fermi_level": {"−1.5 to 0 eV": 0.72, "−0.3 to 0 eV": 0.59, "0 to 0.3 eV": 0.45, "0 to 1.5 eV": 0.78}, "shares_at_the_fermi_level_percent": {"La 5d": 52, "Al 3p": 21, "La 4f": 6, "the rest": 21}, "states_at_the_fermi_level_per_eV_per_atom_of_its_element": {"La 5d": 0.74, "La 4f": 0.081, "Al 3p": 0.3}}, "ground_state": {"method": "r²SCAN", "program": "our DFT code", "energy_above_hull_meV_per_atom": 4, "magnetic_order": "none"}, "notes_on_the_results": {"notes": ["Within 1.5 eV of the Fermi level the density of states, per eV and atom and averaged over about 0.1 eV, is highest (1.14) at the upper end of that range. Within 1.5 eV of the Fermi level it is lowest (0.46) at +0.15 eV."]}, "run_times": {"this_property": ["Our DFT code, r²SCAN single point with density of states (6 atoms, 8×8×8 k-mesh, 14×14×14 k-mesh for the density of states): 13 s on 16 vCPUs (AMD EPYC)."]}}